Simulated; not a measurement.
{"formula": "Pd12In3Ga", "space_group": "P4/mmm", "property": "orbital make-up of the electronic states", "method": {"name": "r²SCAN, with Löwdin's projections of the states", "program": "our DFT code", "known_error": "In our tests on 61 crystals, our DFT code and VASP agreed within 0.05 eV on a centre and 1 point on a share nine times in ten, but another choice of orbitals often changes a share by 10 to 60% of itself, and typically moves a centre by 0.1 eV, or by 0.3 for an early metal's d and 0.7 for a metal's p."}, "notes": ["Our DFT code projects the states on free atoms' orbitals, made orthogonal by Löwdin's method, and our own script averages over energy, so counts and shares are approximate.", "A shell's centre is the mean energy of the middle 80% of its filled states, over all its element's atoms, and its marks are the means around their 10% and 90% points. Its count includes its share of the bonds, so a formally empty shell has one too.", "Energies are from the Fermi level, and states are counted down to −12 eV, or −17 for In 5s, In 5p, Ga 4s and Ga 4p. A shell may have gaps between its marks, so its centre is a mean and needn't be a level. Weight in a distant band can pull a mark far out, and the centre too.", "Densities of states are of both spins, and are converged to about 5%, except beside narrow peaks and in dips. Those at the Fermi level are averaged over about 0.1 eV, so beside a steep edge they take in its tail.", "The rest of the states lies in shells that aren't named, such as most elements' outer s, or in no orbital, as between the atoms. Most metals' empty p shells aren't projected on, so their neighbours' counts and shares take in part of that weight.", "These states are calculated without spin–orbit coupling, which would split In 5p."], "values": {"filled_shells": {"Pd 4d": {"electrons_per_atom": 9.3, "centre_eV": -2.54, "lower_mark_eV": -4.4, "upper_mark_eV": -0.8}, "In 5s": {"electrons_per_atom": 1.1, "centre_eV": -6.0, "lower_mark_eV": -7.8, "upper_mark_eV": -0.7}, "In 5p": {"electrons_per_atom": 1.9, "centre_eV": -3.61, "lower_mark_eV": -5.7, "upper_mark_eV": -1.2}, "Ga 4s": {"electrons_per_atom": 1.2, "centre_eV": -6.46, "lower_mark_eV": -8.3, "upper_mark_eV": -0.6}, "Ga 4p": {"electrons_per_atom": 1.9, "centre_eV": -3.84, "lower_mark_eV": -5.6, "upper_mark_eV": -1.3}}, "states_at_the_fermi_level_per_eV_per_atom": 0.73, "mean_states_per_eV_per_atom_in_ranges_from_the_fermi_level": {"−1.5 to 0 eV": 1.32, "−0.3 to 0 eV": 1.02, "0 to 0.3 eV": 0.51, "0 to 1.5 eV": 0.25}, "shares_at_the_fermi_level_percent": {"Pd 4d": 76, "In 5s": 5, "In 5p": 4, "Ga 4s": 2, "Ga 4p": 1, "the rest": 12}, "states_at_the_fermi_level_per_eV_per_atom_of_its_element": {"Pd 4d": 0.74, "In 5s": 0.18, "In 5p": 0.16, "Ga 4s": 0.2, "Ga 4p": 0.15}}, "structure": {"cell": {"a": 3.99, "c": 15.735}, "sites": [["Pd", "1a", 0, 0, 0], ["Pd", "1b", 0, 0, 0.5], ["Pd", "2g", 0, 0, 0.2553], ["Pd", "4i", 0, 0.5, 0.1276], ["Pd", "4i", 0, 0.5, 0.383], ["In", "1c", 0.5, 0.5, 0], ["In", "2h", 0.5, 0.5, 0.2549], ["Ga", "1d", 0.5, 0.5, 0.5]], "relaxed_in": "r²SCAN", "starting_structure": "a calculated one from the Alexandria database"}, "ground_state": {"method": "r²SCAN", "program": "our DFT code", "energy_above_hull_meV_per_atom": 39, "magnetic_order": "none"}, "notes_on_the_results": {"notes": ["Within 1.5 eV of the Fermi level the density of states, per eV and atom and averaged over about 0.1 eV, is highest (2.71) at the lower end of that range. Within 1.5 eV of the Fermi level it is lowest (0.14) at +0.85 eV."]}, "run_times": {"this_property": ["Our DFT code, r²SCAN single point with density of states (16 atoms, 243 k-points, 1,445-point k-mesh for the density of states): 23 s on 16 vCPUs (AMD EPYC)."]}}